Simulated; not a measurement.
{"formula": "TiNbNi2Si4", "space_group": "P4mm", "property": "magnetic ground state among collinear orders", "method": {"name": "r²SCAN", "program": "dft", "known_error": "On metals of V to Ni other than oxides and halides in our tests, it told rightly whether a magnet has a net moment or is an antiferromagnet in 82 of 96, made strong magnets' net moments 14% too large on average, and gave moments to 13 of 22 that have no magnetic order. Its competing phases and elements may have used any of our builds. Put on one zero, their energies agreed within 0.13 meV per atom in nine of ten, but about one magnetic run in fifty ended in another state."}, "notes": ["The moments are spins alone, and a site's is that within a sphere whose radius is about 0.4 of its atom's shortest bond.", "The polarisation is averaged over about 0.1 eV.", "Moments that are too large can reverse the polarisation's sign, as they do in iron.", "In our tests r²SCAN made most magnetic metals' net moments too large, a few by over half. A weak moment can be several times too large, and even a large one may not be real."], "caution": "Some of these results are doubtful; see the notes after them.", "structure": {"cell": {"a": 3.56, "c": 8.547}, "sites": [["Ti", "1a", 0, 0, 0], ["Nb", "1b", 0.5, 0.5, 0.4639], ["Ni", "2c", 0.5, 0, 0.7381], ["Si", "1a", 0, 0, 0.5665], ["Si", "1b", 0.5, 0.5, 0.9064], ["Si", "2c", 0.5, 0, 0.2294]], "relaxed_in": "r²SCAN", "starting_structure": "a calculated one from the Open Quantum Materials Database"}, "values": {"magnetic_order": "ferromagnetic", "kind_of_order_is_decided_in_this_method": true, "net_moment_μB_per_formula_unit": 1.39, "magnetisation_T": 0.15, "site_moments_μB": {"Ti": 0.26, "Nb": 0.11, "Ni": 0.46}, "spin_polarisation_at_fermi_level_percent": 8, "list_of_orders": [{"order": "parallel spins", "energy_meV_per_magnetic_atom": 0}, {"order": "spins opposed in none of the Ni–Ni pairs at 2.52 Å and all of the Ni–Ti pairs at 6.55 Å", "energy_meV_per_magnetic_atom": 4.2}, {"order": "spins opposed in 1/4 of the Ni–Ni pairs at 2.52 Å and all of the Ni–Ti pairs at 6.55 Å (0.1 μB on Ti and 0.3 μB on Ni)", "energy_meV_per_magnetic_atom": 20}]}, "ground_state": {"method": "r²SCAN", "program": "dft", "energy_above_hull_meV_per_atom": 69}, "notes_on_the_results": {"notes": ["By their coarse meshes of k-points, the list's energies can be several meV off.", "DFT often gives a metal weak moments that the real one lacks, so this one's may not be real.", "This is the lowest state found from ten collinear starts. The list's distances and energies, per Ti or Ni atom, are from rougher runs with fewer k-points, on the structure relaxed from parallel spins. With the full k-points, and relaxed only where that promised a gain, the best other state lies 4.6 meV per Ti or Ni atom higher. The list leaves out further states, from +21 up."]}}